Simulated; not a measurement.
{"title": "A matched pair for the selective deposition of HfO₂: HfCl₄, with Et₂S as the inhibitor, on Ru(0001) and on HfO₂", "precursor": "HfCl₄ [hafnium tetrachloride]", "inhibitor": "Et₂S [diethyl sulfide]", "co-reactant": "H₂O [water]", "series": ["Selective deposition: HfCl₄ [hafnium tetrachloride], after each inhibitor, on two surfaces. The first is bare Ru(0001), and the second is amorphous HfO₂ with 6.7 OH per nm²"], "method": "Plane-wave PAW DFT, on periodic slabs. Learned potentials quenched any glass and proposed the poses and paths, and r²SCAN+rVV10 refined the lowest, so it gives the structures, bond lengths and charges. The other functionals' energies are single points on those structures, with hybrids only where the slab has a gap. A lower pose or path may exist, and only a few sorts of first reaction were searched. On a layer those were up to three sorts at what is left of the surface, and one attack on the inhibitor.", "known_errors": "Such calculations failed our test of whether they predict a measured selectivity. A kinetic rule, which we fixed beforehand, turned their energies into a call of growth on one surface, on the other, or with no selectivity. It was right for 22 of 50 published cases (44%), where always saying “no selectivity” is right for 25. Of the 25 selective cases it got 6 and had 3 backwards, and it called 9 of the other 25 selective. Where all the functionals agreed it was right for 19 of 38. On 24 further cases it got 11, as does that same guess. This tests the slabs, the energies and that rule together, and says nothing of any one energy's accuracy. The simpler comparisons of rates that are given here weren't tested themselves, and neither they nor the methods' agreement should be read as a forecast of whether or where a film grows. Each surface is one small, ideal patch, which is taken to stay as it is. A rate is that of the most reactive site that was found, however scarce, so a face with few such sites can seem as reactive as one with many. Steps, grain boundaries, dirt, later reactions, the precursor's decomposition in the gas and the growth of nuclei are left out, so a ratio of first steps' rates isn't a film's selectivity. This method's transition states missed our check against measurements: r²SCAN+rVV10 put 18 of 19, mostly of small molecules on silicon and metals, lower against the gas than experiments do, and was off by 0.38 eV on average (76% of their mean size, or 3.7 decades in a rate at 250 °C), and rev-vdW-DF2 by 0.30 eV (59%). A second check judged r²SCAN+rVV10's mean errors by pass marks that we fixed beforehand. Its measurements are mostly of small molecules, and its desorptions mostly of weakly bound ones, near 200 K. The 55 free-energy barriers to desorption from metals were 22% off, mostly too high, which passes, but is no better than guessing one value for all (rev-vdW-DF2 was 30% off, mostly too low, and misses). Without Au and Ag r²SCAN+rVV10's error is 32%, which would miss. The 31 on bare oxides and graphite were 18% off, which passes (rev-vdW-DF2 was 29% off, and misses). The 20 prefactors of desorption were 1.5 decades off, mostly too high, which only just passes, but is no better than guessing one value for all. The 16 free-energy barriers to a first reaction on metals were 26% off, mostly too low, which misses (rev-vdW-DF2 was 26% off, mostly too low, and misses). The 14 free-energy barriers to a layer's decomposition on metals were 51% off, mostly too high, which misses, and is no better than guessing one value for all (rev-vdW-DF2 was 50% off, and misses). The worst was four times too high, in a perfect layer that left its fragments no free site, and 3 more layers gave no value. The 10 chances that a precursor reacts at a collision were 4.2 decades off, too high in 8, which misses, and is no better than guessing one value for all (rev-vdW-DF2 was 4.0 decades off, too high in 8, and misses). About half of those references are our estimates from the dose that saturates a face, whereas the calculation is for its best site. The 12 chances that H₂ or CH₄ reacts at a collision with a metal were 1.6 decades off, too high in 12, which passes (rev-vdW-DF2 was 1.0 decades off, too high in 10, and passes). The 43 full layers' densities were 27% off, which misses. On metals the outcome was right for 42 of 43 molecules that react on heating, and 18 of 27 that leave whole, which misses. Another 5 of its slowest cases hadn't ended. No rate was checked for a precursor of Mo, Ru or Hf, on a native oxide, or for any precursor on a layer.", "definitions": "Energies are electronic ones, in eV, with no zero-point term. A binding energy, a top and a reaction energy count from the surface and the molecule apart, and are negative where they lie lower. A reaction's top is its highest saddle, or what stands in for one, and its products may lie higher still. Its barrier is that top above the whole molecule's bound state, as it's given. No barrier was searched between that state and the gas or a path's start, so the desorption barrier is taken as the binding's size. A reaction's values are those of the site where its path was followed, and its product may lie lower at another. A table of the fastest reaction's rates takes each method's own fastest at each temperature. But on a layer each reaction's way in from the gas was followed too, and gives the top where it's the harder step. A layer's loss counts from the intact layer, with any co-reactant apart. It's that of one of the better-held molecules, so a weaker one may go sooner, and the last ones later. A method that has no value for it is given r²SCAN+rVV10's in the fates. Those and the uptakes are a freshly dosed layer's, before any co-reactant. A star marks what is bound to the surface, and ·H a molecule or ligand that has taken up a hydrogen.", "rates": {"about": "Rates are by transition-state theory, from each named method's energies on r²SCAN+rVV10's structures, with a value for each temperature. The spread is the range of the methods' logarithms. rev-vdW-DF2 and optB88-vdW are close kin, so their agreement shows little. Gases are ideal, with their translation, rigid rotation, symmetry number and spin. Calculated vibrations are r²SCAN+rVV10's harmonic ones, of the whole molecule and of the surface's light atoms that it engages. A small imaginary one counts as real, and any under 50 cm⁻¹ is raised to that. Vibrations from the clean face are r²SCAN+rVV10's harmonic ones for the same sort of state without the inhibitor, so they leave out any entropy that crowding takes. Estimated vibrations come from a rule of ours, which turns a gas's rigid motions into soft vibrations and is fitted to calculated ones, so their prefactors are only typical ones. On 919 calculated states, most of them outside that fit, it misses the free energy's thermal part by 12% on average (about 13-fold in a rate at 280 °C), and by far more with bulky ligands, so it's shifted to match a like calculated state where there is one. Every site is taken to cover 0.2 nm², to match the calculated one, to ignore its neighbours and to trap each molecule that strikes it while it's empty. Desorption follows from that by detailed balance. “At once” marks a constant over kT/h, about 10¹³ s⁻¹, where this theory fails and no spread is given. A reaction's rate is how fast an unreacted site is converted for good, if that were its only reaction. A product can fall back until its by-product leaves, or until a further step uses it up, which is assumed to take a second. Only the time that a site spends unreacted is counted, so a rate can exceed that step's. A layer's group that leaves as a molecule counts as lost only once it's in the gas. An H atom that splits off an arriving molecule on a metal is assumed not to return. The rate includes the wait for a molecule, so it can't exceed the collisions, and methods that all reach that limit may still differ on the barrier. Tunnelling, other conformers and a weakly bound molecule's free gliding are left out, so the spread isn't the whole error. These are single steps on an ideal face, and not rates of growth.", "celsius": [150, 250, 350], "pressures_Pa": {"precursor": 10, "inhibitor": 100, "co-reactant": 100}}, "surfaces": {"Ru(0001)": {"is": "bare Ru(0001)", "work_function_eV": {"r²SCAN+rVV10": 5.15}}, "HfO₂": {"is": "amorphous HfO₂ with 6.7 OH per nm²", "note": "This is one patch of 1.2 nm² of one glass, whose sites differ from each other and from other patches'.", "slab's_band_edges_from_the_vacuum_eV": {"r²SCAN+rVV10": {"highest_filled": -5.69, "lowest_empty": -1.4}, "HSE06-D3(BJ)": {"highest_filled": -6.39, "lowest_empty": -1.07}}}}, "precursor_on_the_clean_surfaces": {"Ru(0001)": {"cell": "1.01 nm², 64 atoms before the gas, 3×3 k-points and 510 eV", "whole_molecule": {"held_by": "4 bonds between its Hf and the face's Ru and 3 bonds between its Cl and the face's Ru", "shortest_distances_Å": {"its Hf to the face's Ru": 2.54, "its Cl to the face's Ru": 2.45}, "its_most_stretched_bond": "Hf–Cl, by 10%", "bader_charge_of_the_bound_molecule_e": -0.32, "binding_energy_eV": {"r²SCAN+rVV10": -2.91, "rev-vdW-DF2": -2.4, "optB88-vdW": -2.38, "spread": "0.53 eV (18%)"}, "vibrations": "calculated", "desorption": {"log10_prefactor_per_second_at_250_C": 17.1, "log10_rate_constant_per_second": {"r²SCAN+rVV10": [-16.3, -9.9, -5.6], "rev-vdW-DF2": [-10.2, -5.0, -1.4], "optB88-vdW": [-9.9, -4.7, -1.2], "spread": [6.4, 5.2, 4.4]}}}, "fastest_reaction_by_r²SCAN+rVV10_at_250_C": {"equation": "HfCl₄ → HfCl₃* + Cl*", "doubts": ["Some of these results are doubtful; see the notes after them."], "sort": "scission of its Hf–Cl bond", "lengths_at_its_top_Å": {"Hf–Cl, parting": 4.21}, "bader_charge_of_the_gas's_atoms_at_its_end_e": -0.28, "barrier_eV": {"r²SCAN+rVV10": 0.1, "rev-vdW-DF2": 0.08, "optB88-vdW": 0.13, "spread": "0.05 eV (50%)"}, "top_eV": {"r²SCAN+rVV10": -2.82, "rev-vdW-DF2": -2.32, "optB88-vdW": -2.24, "spread": "0.58 eV (21%)"}, "reaction_energy_eV": {"r²SCAN+rVV10": -2.92, "rev-vdW-DF2": -2.41, "optB88-vdW": -2.32, "spread": "0.60 eV (21%)"}, "vibrations": "calculated", "log10_prefactor_per_second_at_250_C": 12.7, "notes_on_the_results": {"doubts": ["By r²SCAN+rVV10 at 250 °C its product mostly falls back, so its rate rests on the assumed further step, and would be higher if that is quicker, as when its parts move apart on the metal or one of them desorbs.", "Its saddle is very loose, or another motion's."]}}, "log10_rate_of_the_fastest_reaction_per_site_per_second": {"r²SCAN+rVV10": [0.2, 0.2, 0.2], "rev-vdW-DF2": [0.2, 0.2, 0.2], "optB88-vdW": [-0.5, -0.4, -0.3], "spread": [0.7, 0.6, 0.5]}}, "HfO₂": {"whole_molecule": {"held_by": "2 bonds between its Hf and the face's O, 1 bond between its Cl and the face's Hf and 2 hydrogen bonds between its Cl and the face's H", "shortest_distances_Å": {"its Hf to the face's O": 2.13, "its Cl to the face's Hf": 2.75, "its Cl to the face's H": 2.24}, "its_most_stretched_bond": "Hf–Cl, by 9%", "bader_charge_of_the_bound_molecule_e": -0.12, "binding_energy_eV": {"r²SCAN+rVV10": -2.85, "rev-vdW-DF2": -2.36, "optB88-vdW": -2.59, "HSE06-D3(BJ)": -3.03, "ωB97M-V": -3.01, "spread": "0.67 eV (24%)"}, "vibrations": "calculated", "desorption": {"log10_prefactor_per_second_at_250_C": 17.6, "log10_rate_constant_per_second": {"r²SCAN+rVV10": [-15.0, -8.7, -4.5], "rev-vdW-DF2": [-9.2, -4.1, -0.6], "optB88-vdW": [-11.9, -6.3, -2.5], "HSE06-D3(BJ)": [-17.2, -10.5, -6.0], "ωB97M-V": [-16.9, -10.3, -5.9], "spread": [8.0, 6.4, 5.4]}}}, "fastest_reaction_by_r²SCAN+rVV10_at_250_C": {"equation": "O–H* + HfCl₄ → O–HfCl₃* + HCl", "sort": "exchange of its Cl with the face's O–H", "lengths_at_its_top_Å": {"O–H, parting": 1.39, "H–Cl, forming": 1.43, "Hf–O, forming": 1.88}, "barrier_eV": {"r²SCAN+rVV10": 1.2, "rev-vdW-DF2": 1.05, "optB88-vdW": 1.1, "HSE06-D3(BJ)": 1.26, "ωB97M-V": 1.41, "spread": "0.36 eV (30%)"}, "top_eV": {"r²SCAN+rVV10": -1.64, "rev-vdW-DF2": -1.31, "optB88-vdW": -1.49, "HSE06-D3(BJ)": -1.77, "ωB97M-V": -1.6, "spread": "0.46 eV (28%)"}, "reaction_energy_with_the_by_product_in_the_gas_eV": {"r²SCAN+rVV10": -1.53, "rev-vdW-DF2": -1.23, "optB88-vdW": -1.38, "HSE06-D3(BJ)": -1.68, "ωB97M-V": -1.65, "spread": "0.45 eV (29%)"}, "desorption_barrier_of_the_by_product_eV": {"r²SCAN+rVV10": 0.39, "rev-vdW-DF2": 0.37, "optB88-vdW": 0.41, "HSE06-D3(BJ)": 0.42, "ωB97M-V": 0.34, "spread": "0.08 eV (21%)"}, "vibrations": "calculated", "log10_prefactor_per_second_at_250_C": 12.5}, "log10_rate_of_the_fastest_reaction_per_site_per_second": {"r²SCAN+rVV10": [-0.6, 1.9, 3.5], "rev-vdW-DF2": [1.3, 3.3, 4.0], "optB88-vdW": [0.7, 2.9, 3.9], "HSE06-D3(BJ)": [-1.3, 1.3, 3.1], "ωB97M-V": [-1.5, 0.0, 2.0], "spread": [2.8, 3.3, 2.0]}, "other_reactions": [{"equation": "HfCl₄ → HfCl₃* + Cl*", "r²SCAN+rVV10": {"reaction_energy_eV": -2.65}, "notes_on_the_results": {"doubts": ["At 250 °C its product mostly falls back."]}}]}}, "inhibitor_on_the_clean_surfaces": {"Ru(0001)": {"cell": "1.01 nm², 64 atoms before the gas, 3×3 k-points and 510 eV", "whole_molecule": {"held_by": "2 bonds between its S and the face's Ru", "shortest_distances_Å": {"its S to the face's Ru": 2.31}, "bader_charge_of_the_bound_molecule_e": 0.04, "binding_energy_eV": {"r²SCAN+rVV10": -2.42, "rev-vdW-DF2": -2.12, "optB88-vdW": -2.05, "spread": "0.37 eV (15%)"}, "vibrations": "calculated", "desorption": {"log10_prefactor_per_second_at_250_C": 17.2, "log10_rate_constant_per_second": {"r²SCAN+rVV10": [-10.7, -5.4, -1.8], "rev-vdW-DF2": [-7.1, -2.4, 0.7], "optB88-vdW": [-6.3, -1.8, 1.2], "spread": [4.4, 3.6, 3.0]}}}, "fastest_reaction_by_r²SCAN+rVV10_at_250_C": {"equation": "Et₂S → C₄H₉S* + H*, by C–H scission", "doubts": ["Some of these results are doubtful; see the notes after them."], "sort": "scission of one of its C–H bonds", "lengths_at_its_top_Å": {"C–H, parting": 1.45}, "bader_charge_of_the_gas's_atoms_at_its_end_e": -0.49, "barrier_eV": {"r²SCAN+rVV10": 0.51, "rev-vdW-DF2": 0.52, "optB88-vdW": 0.63, "spread": "0.12 eV (24%)"}, "top_eV": {"r²SCAN+rVV10": -1.91, "rev-vdW-DF2": -1.6, "optB88-vdW": -1.43, "spread": "0.48 eV (25%)"}, "reaction_energy_eV": {"r²SCAN+rVV10": -2.79, "rev-vdW-DF2": -2.41, "optB88-vdW": -2.25, "spread": "0.54 eV (19%)"}, "vibrations": "calculated", "log10_prefactor_per_second_at_250_C": 12.9, "notes_on_the_results": {"doubts": ["By r²SCAN+rVV10 at 250 °C its H could return within a second, so its rate holds only if that H is carried off.", "Its reaction energy is that of a lower form of the product, to which no way was calculated."]}}, "log10_rate_of_the_fastest_reaction_per_site_per_second": {"r²SCAN+rVV10": [5.4, 5.4, 5.3], "rev-vdW-DF2": [5.4, 5.4, 5.3], "optB88-vdW": [5.4, 5.4, 5.3], "spread": [0.0, 0.0, 0.0]}, "other_reactions": [{"equation": "Et₂S → C₂H₅S* + C₂H₅*", "doubts": ["Some of these results are doubtful; see the notes after them."], "r²SCAN+rVV10": {"reaction_energy_eV": -3.11}, "notes_on_the_results": {"doubts": ["Another proposed path, which might be lower, came to nothing in DFT.", "A path with a saddle 1.14 eV lower was passed over, for its poorer product or its other stages."]}}]}, "HfO₂": {"whole_molecule": {"held_by": "1 bond between its S and the face's Hf", "shortest_distances_Å": {"its S to the face's Hf": 2.9}, "bader_charge_of_the_bound_molecule_e": 0.05, "binding_energy_eV": {"r²SCAN+rVV10": -1.21, "rev-vdW-DF2": -1.04, "optB88-vdW": -1.27, "HSE06-D3(BJ)": -1.37, "ωB97M-V": -1.28, "spread": "0.33 eV (27%)"}, "vibrations": "calculated", "desorption": {"log10_prefactor_per_second_at_250_C": 16.9, "log10_rate_constant_per_second": {"r²SCAN+rVV10": [3.9, 6.4, 8.0], "rev-vdW-DF2": [5.9, 8.0, 9.4], "optB88-vdW": [3.1, 5.7, 7.5], "HSE06-D3(BJ)": [1.9, 4.8, 6.7], "ωB97M-V": [2.9, 5.6, 7.4], "spread": [4.0, 3.2, 2.7]}}}, "reactions": "None was found, of the sorts that are searched."}}, "inhibitor_layers": {"Ru(0001)": {"form": "a layer of C₂H₅S and C₂H₅ from Et₂S, held by S–Ru bonds (Et₂S → C₂H₅S* + C₂H₅*)", "molecules_in_the_cell": 4, "molecules_per_nm2": 2.5, "height_Å": 5.0, "bonds_to_the_face_of_its_largest_fragment": {"S–Ru": {"for_each_molecule": 3.0, "mean_Å": 2.31}}, "share_of_the_face_hidden_from_above": 0.87, "widest_opening_from_above_Å": 1.4, "widest_opening_with_one_missing_Å": 4.5, "energy_of_adding_the_first_eV": {"r²SCAN+rVV10": -3.36, "rev-vdW-DF2": -2.95, "optB88-vdW": -2.78, "spread": "0.58 eV (17%)"}, "loss_by_heat": {"equation": "C₂H₅S* → C₂H₅* + S*", "doubts": ["Some of these results are doubtful; see the notes after them."], "top_eV": {"r²SCAN+rVV10": 0.63, "rev-vdW-DF2": 0.53, "optB88-vdW": 0.51, "spread": "0.12 eV (19%)"}, "reaction_energy_eV": {"r²SCAN+rVV10": -0.4, "rev-vdW-DF2": -0.35, "optB88-vdW": -0.33, "spread": "0.07 eV (18%)"}, "vibrations": "calculated and estimated", "log10_rate_of_crossing_its_top_per_molecule_per_second": {"r²SCAN+rVV10": [6.2, 7.5, 8.5], "rev-vdW-DF2": [7.3, 8.4, 9.2], "optB88-vdW": [7.6, 8.7, 9.4], "spread": [1.4, 1.2, 0.9]}, "notes_on_the_results": {"doubts": ["By r²SCAN+rVV10 at 250 °C its product mostly falls back, so its rate of crossing is an upper limit on its decomposing by this path.", "In C₂H₅S* → C₂H₅* + S* nothing was followed to the gas. Its products lie where the path ended, which may be far above their lowest places. So the molecule may decompose nearly as fast as it crosses that top.", "The layer is crowded, in that its weakest molecule gains 0.5 eV less than a lone one in r²SCAN+rVV10. Any one molecule's loss can relieve that, so a fast loss may only thin the layer."]}}, "loss_by_H₂O": {"equation": "C₂H₅S* + H₂O → C₂H₆S + OH*", "doubts": ["Some of these results are doubtful; see the notes after them."], "top_eV": {"r²SCAN+rVV10": 0.66, "rev-vdW-DF2": 0.7, "optB88-vdW": 0.59, "spread": "0.11 eV (17%)"}, "note": "In r²SCAN+rVV10 its top is crossed far faster than this, and the rate is set by the escape of what leaves.", "reaction_energy_with_the_by_product_adsorbed_eV": {"r²SCAN+rVV10": 0.57, "rev-vdW-DF2": 0.63, "optB88-vdW": 0.51, "spread": "0.12 eV (21%)"}, "reaction_energy_with_the_by_product_in_the_gas_eV": {"r²SCAN+rVV10": 1.91, "rev-vdW-DF2": 1.84, "optB88-vdW": 1.81, "spread": "0.10 eV (5%)"}, "vibrations": "calculated", "log10_rate_per_molecule_per_second": {"r²SCAN+rVV10": [-14.7, -10.6, -7.8], "rev-vdW-DF2": [-13.8, -9.9, -7.2], "optB88-vdW": [-13.5, -9.6, -7.0], "spread": [1.2, 1.0, 0.8]}, "notes_on_the_results": {"doubts": ["The layer is crowded, in that its weakest molecule gains 0.5 eV less than a lone one in r²SCAN+rVV10. Any one molecule's loss can relieve that, so a fast loss may only thin the layer."]}}}, "HfO₂": {"form": "a layer of whole Et₂S molecules (Et₂S → Et₂S*)", "molecules_in_the_cell": 3, "molecules_per_nm2": 2.5, "height_Å": 3.2, "bonds_to_the_face": {"S–Hf": {"for_each_molecule": 1.0, "mean_Å": 2.96}}, "share_of_the_face_hidden_from_above": 0.76, "widest_opening_from_above_Å": 3.6, "widest_opening_with_one_missing_Å": 5.6, "face's_protons_left_in_the_cell": {"O–H": 8}, "energy_of_adding_the_first_eV": {"r²SCAN+rVV10": -1.21, "rev-vdW-DF2": -1.03, "optB88-vdW": -1.27, "HSE06-D3(BJ)": -1.36, "ωB97M-V": -1.28, "spread": "0.33 eV (27%)"}, "notes_on_the_results": {"doubts": ["By r²SCAN+rVV10 this form wouldn't be taken up in 100 s at 100 Pa and then stay for a second, between 100 and 300 °C, so the layer may not form."]}}}, "precursor_on_a_full_layer": {"Ru(0001)": {"note": "These take the layer as given, though r²SCAN+rVV10 doesn't show it to stay at 150 or 250 or 350 °C.", "cell": "1.57 nm², with 160 atoms in the slab and its layer, 2×2 k-points and a cutoff of 510 eV", "doubts": ["Some of these results are doubtful; see the notes after them."], "whole_molecule": {"held_by": "bonding of its Hf to the face's Ru and bonding of its Cl to the face's Ru", "shortest_distances_Å": {"its Cl to the face's Ru": 2.48, "its Hf to the face's Ru": 2.55}, "height_of_its_Hf_above_the_undisturbed_layer's_highest_heavy_atom_Å": -1.9, "bader_charge_of_the_bound_molecule_e": -0.46, "binding_energy_eV": {"r²SCAN+rVV10": -1.71, "rev-vdW-DF2": -1.4, "optB88-vdW": -1.57, "spread": "0.31 eV (18%)"}, "vibrations": "estimated", "desorption": {"log10_prefactor_per_second_at_250_C": 17.6, "log10_rate_constant_per_second": {"r²SCAN+rVV10": [-2.1, 1.7, 4.2], "rev-vdW-DF2": [1.7, 4.7, 6.8], "optB88-vdW": [-0.4, 3.1, 5.4], "spread": [3.8, 3.0, 2.6]}}}, "fastest_reaction_by_r²SCAN+rVV10_at_250_C": {"equation": "HfCl₄ → HfCl₃* + Cl*", "doubts": ["Some of these results are doubtful; see the notes after them."], "sort": "scission of its Hf–Cl bond", "lengths_at_its_top_Å": {"Hf–Cl, parting": 3.38}, "barrier_eV": {"r²SCAN+rVV10": 0.86, "rev-vdW-DF2": 0.76, "optB88-vdW": 0.71, "spread": "0.15 eV (17%)"}, "top_eV": {"r²SCAN+rVV10": -0.85, "rev-vdW-DF2": -0.63, "optB88-vdW": -0.86, "spread": "0.23 eV (27%)"}, "reaction_energy_eV": {"r²SCAN+rVV10": -0.89, "rev-vdW-DF2": -0.69, "optB88-vdW": -0.91, "spread": "0.22 eV (25%)"}, "vibrations": "from the clean face and estimated", "log10_prefactor_per_second_at_250_C": 13.1, "notes_on_the_results": {"doubts": ["By r²SCAN+rVV10 at 250 °C its product mostly falls back, so its rate rests on the assumed further step, and would be higher if that is quicker.", "The search moved inhibitors by up to 2.8 Å across the face, and the energies include that. No barrier to those moves was calculated, so the layer may block more than this shows."]}}, "log10_rate_of_the_fastest_reaction_per_site_per_second": {"r²SCAN+rVV10": [-9.7, -7.7, -4.6], "rev-vdW-DF2": [-8.4, -6.7, -5.6], "optB88-vdW": [-7.9, -5.0, -3.3], "spread": [1.8, 2.7, 2.3]}, "notes_on_the_results": {"doubts": ["The search moved inhibitors by up to 3.0 Å across the face, and the energies include that. No barrier to those moves was calculated, so the layer may block more than this shows."]}}, "HfO₂": "It wasn't calculated, since this layer isn't shown to stay at any of these temperatures, by any of the methods."}, "precursor_on_a_layer_with_one_molecule_missing": {"Ru(0001)": {"note": "These take the layer as given, though r²SCAN+rVV10 doesn't show it to stay at 150 or 250 or 350 °C.", "cell": "1.57 nm², with 145 atoms in the slab and its layer, 2×2 k-points and a cutoff of 510 eV", "not_searched": ["No further reaction was searched, since in the learned potential the precursor reacts freely with the face itself."], "whole_molecule": {"held_by": "bonding of its Hf to the face's Ru, bonding of its Hf to an inhibitor's S and bonding of its Cl to the face's Ru", "shortest_distances_Å": {"its Cl to the face's Ru": 2.45, "its Hf to an inhibitor's S": 2.71, "its Hf to the face's Ru": 2.61}, "height_of_its_Hf_above_the_undisturbed_layer's_highest_heavy_atom_Å": -1.7, "bader_charge_of_the_bound_molecule_e": -0.38, "binding_energy_eV": {"r²SCAN+rVV10": -2.92, "rev-vdW-DF2": -2.44, "optB88-vdW": -2.53, "spread": "0.48 eV (16%)"}, "vibrations": "estimated", "desorption": {"log10_prefactor_per_second_at_250_C": 17.6, "log10_rate_constant_per_second": {"r²SCAN+rVV10": [-16.4, -9.9, -5.5], "rev-vdW-DF2": [-10.8, -5.3, -1.7], "optB88-vdW": [-11.8, -6.2, -2.4], "spread": [5.6, 4.6, 3.8]}}}, "fastest_reaction_by_r²SCAN+rVV10_at_250_C": {"equation": "HfCl₄ → HfCl₃* + Cl*", "doubts": ["Some of these results are doubtful; see the notes after them."], "sort": "scission of its Hf–Cl bond", "lengths_at_its_top_Å": {"Hf–Cl, parting": 3.47}, "barrier_eV": {"r²SCAN+rVV10": 0.24, "rev-vdW-DF2": 0.27, "optB88-vdW": 0.3, "spread": "0.06 eV (25%)"}, "top_eV": {"r²SCAN+rVV10": -2.67, "rev-vdW-DF2": -2.17, "optB88-vdW": -2.23, "spread": "0.50 eV (19%)"}, "reaction_energy_eV": {"r²SCAN+rVV10": -3.0, "rev-vdW-DF2": -2.53, "optB88-vdW": -2.55, "spread": "0.47 eV (16%)"}, "vibrations": "from the clean face and estimated", "log10_prefactor_per_second_at_250_C": 13.1, "notes_on_the_results": {"doubts": ["By r²SCAN+rVV10 at 250 °C its product mostly falls back, so its rate rests on the assumed further step, and would be higher if that is quicker, as when its parts move apart on the metal or one of them desorbs.", "Its saddle wasn't followed down to the reactants and the products."]}}, "log10_rate_of_the_fastest_reaction_per_site_per_second": {"r²SCAN+rVV10": [1.1, 1.0, 0.9], "rev-vdW-DF2": [1.1, 1.0, 0.9], "optB88-vdW": [0.2, 0.3, 0.4], "spread": [0.9, 0.7, 0.5]}}, "HfO₂": "It wasn't calculated, since this layer isn't shown to stay at any of these temperatures, by any of the methods."}, "comparison": {"about": "These are calculated steps on ideal slabs, and no forecast of whether or where a film grows, even where the methods agree. A rule that we built on such steps called 22 of 50 published cases of selective deposition rightly (44%), where always saying “no selectivity” gets 25. What follows comes from the same states as the rates above. The precursor's uptake is how often an empty site gains it for at least a second. Where the bound molecule stays that long, every collision is assumed to count, less any that a calculated saddle before that state turns back. Otherwise it's the collisions times the chance of its likeliest reaction that leaves its central atom there. It has a range where a product can fall back or carry that atom off, or where the whole molecule, if it ignored its neighbours, would fill most sites but leaves within a second, as the further step that uses that state up takes a second or no time. Where r²SCAN+rVV10 has a by-product leave within that second, its calculated exit is the further step, and gives no range. By our own criterion the inhibitor stays where a lone molecule takes the layer's form within 100 s at 100 Pa, and then can't return to the gas within a second. A form that loses an H to a metal, or an acidic one to a bare metallic nitride's N or a metal's adsorbed O (whose hop to the metal is assumed), stays instead unless it's over 0.2 eV uphill in free energy, with that H adsorbed or gone as H₂ at 0.1 Pa, and always where we lack the H's energy. The layer is then taken to be complete, unless heat removes one of its molecules, or takes one over the top of a scission on a metal (other than a β hydrogen's), within a second, which may only thin it, and the precursor then has no rate. Nor has it where a form that wouldn't last crosses such a top, or loses one of two fragments other than H, sooner than it returns to the gas. Otherwise, where no form stays the surface is taken to be clean, though a few molecules may still break there, and where only another form does, whose layer wasn't calculated, the precursor has no rate. A layer is full by our own cut-off on what a further molecule gains, and a missing molecule's site is as it was before the inhibitor came. Further bonds, cross-links and reactions of a molecule's leftover ligands are left out, and only a few sorts of loss were searched. A form that has given off a by-product is assumed not to return, though on a hydroxylated oxide it might, by taking a neighbouring OH's proton.", "the_inhibitor's_fate": {"Ru(0001)": {"r²SCAN+rVV10": ["thins or decomposes", "thins or decomposes", "thins or decomposes"], "rev-vdW-DF2": ["thins or decomposes", "thins or decomposes", "thins or decomposes"], "optB88-vdW": ["thins or decomposes", "thins or decomposes", "thins or decomposes"]}, "HfO₂": {"r²SCAN+rVV10": ["doesn't stay", "doesn't stay", "doesn't stay"], "rev-vdW-DF2": ["doesn't stay", "doesn't stay", "doesn't stay"], "optB88-vdW": ["doesn't stay", "doesn't stay", "doesn't stay"], "HSE06-D3(BJ)": ["doesn't stay", "doesn't stay", "doesn't stay"], "ωB97M-V": ["doesn't stay", "doesn't stay", "doesn't stay"]}}, "log10_of_the_precursor's_uptake_on_Ru(0001)_over_that_on_HfO₂": {"without the inhibitor": {"r²SCAN+rVV10": [0.0, 0.0, 0.0], "rev-vdW-DF2": [0.0, 0.0, 0.0], "optB88-vdW": [0.0, 0.0, 0.0], "spread": [0.0, 0.0, 0.0]}}, "at_250_C": {"the inhibitor": "By r²SCAN+rVV10, on Ru(0001) the inhibitor thins or decomposes, and on HfO₂ it doesn't stay. On Ru(0001) heat breaks up a better-held molecule of the layer in very roughly 10^-8 s (C₂H₅S* → C₂H₅* + S*, -0.4 eV), though its fragments may rejoin. What that leaves can differ from the calculated gap. On Ru(0001) the layer's form comes from scission of its C–S bond, but a lone molecule mostly reacts by scission of one of its C–H bonds, from which no way to that form was calculated.", "without the inhibitor": "By r²SCAN+rVV10, on Ru(0001) the precursor binds by 2.9 eV and stays, and is assumed to be taken up at every collision, which is an upper limit, as any barrier on its way in is left out. On HfO₂ the precursor binds by 2.8 eV and stays, and is assumed to be taken up at every collision, which is an upper limit, as any barrier on its way in is left out. Its calculated uptake is within tenfold on the two by all 3 methods. It's over 1 s⁻¹ on both by all 3 methods."}}}